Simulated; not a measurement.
{"formula": "C24H20BNa", "space_group": "I-42m", "property": "band gap", "method": {"name": "HSE06, without phonons or spin–orbit coupling, but for the values that name the coupling", "program": "dft"}, "notes": ["HSE06's band edges were sought on its k-mesh, at points where the ground state's bands lie at or near their edges, and where its own levels pointed to a narrower gap. So a place that symmetry doesn't fix is usually taken from those bands, and is only rough.", "Coordinates of k are in the reciprocal axes of the conventional cell."], "structure": {"cell": {"a": 11.332, "c": 7.126}, "sites": [["Na", "2a", 0, 0, 0], ["B", "2b", 0, 0, 0.5], ["C", "8i", 0.0804, 0.0804, 0.3584], ["C", "8i", 0.2149, 0.2149, 0.0976], ["C", "16j", 0.0402, 0.1891, 0.2876], ["C", "16j", 0.1063, 0.2557, 0.1613], ["H", "8i", 0.2337, 0.2337, 0.499], ["H", "16j", 0.0445, 0.2231, 0.6661], ["H", "16j", 0.0732, 0.3401, 0.1123]], "relaxed_in": "r²SCAN+rVV10", "starting_structure": "a measured one from the Crystallography Open Database"}, "values": {"band_gap_eV": 4.71, "gap_type": "indirect", "valence_top_at": "zone-boundary point k = (0.5, 0.5, 0)", "conduction_bottom_at": "near k = (0, 0, 0.32)", "least_direct_gap_eV": 4.83, "least_direct_gap_at": "near k = (0.67, 0.33, 0)", "band_gap_with_spin_orbit_eV": 4.71}, "ground_state": {"method": "r²SCAN+rVV10", "program": "dft", "energy_above_hull_meV_per_atom": 142, "band_gap_eV": 3.97, "magnetic_order": "none"}, "notes_on_the_results": {"notes": ["Spin–orbit coupling doesn't change the gap in r²SCAN on this structure, and so is taken not to change HSE06's.", "The remaining notes are on the crystal's structure and ground state.", "Its volume ends 7% smaller than in the measured structure from which it began. The calculation leaves out thermal and zero-point expansion."], "on_the_method": {"known_error": "In our tests on crystals other than halides to which it gave 4 to 6 eV, HSE06 missed 14 measured band gaps by 0.4 eV on average, nearly always too narrow, and 28 edges of absorption by as much, either way."}}, "run_times": {"this_property": ["HSE06 single point with band energies (46 atoms, 3×3×3 k-mesh, bands at 8 k-points): 70 s on 16 vCPUs (AMD EPYC).", "r²SCAN single point (46 atoms, 24 k-points): 17 s on 4 vCPUs (AMD EPYC).", "r²SCAN single point (46 atoms, 96 k-points): 10 s on 16 vCPUs (AMD EPYC).", "r²SCAN single point with band energies, 2 runs (46 atoms, 24 k-points): 12 s (bands at 24 k-points) and 16 s (bands at 32 k-points) on 16 vCPUs (AMD EPYC).", "r²SCAN+SOC single point with band energies (46 atoms, 24 k-points, with a search for the band edges over many further k-points): 74 s on 16 vCPUs (AMD EPYC).", "Together these used 50 vCPU-minutes.", "Of these, the runs added for a study of the band edges with spin–orbit coupling (methods run: r²SCAN, r²SCAN+SOC) used 31 vCPU-minutes.", "A calculation may also rest on runs that weren't added for it."]}}